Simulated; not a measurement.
{"formula": "LaB6", "space_group": "Pm-3m", "property": "the elastic constants, and the bulk, shear and Young's moduli, in a hybrid", "method": {"name": "small strains in a hybrid, starting from the crystal as relaxed in HSEsol", "program": "dft", "run_in": "HSEsol", "as_run": ["The DFT code strained the relaxed crystal in HSEsol. Its stresses are corrected for a coarse k-mesh by runs of r²SCAN. r²SCAN has next to no gap there, so that correction is rough."], "in_general": "The crystal is strained slightly along each independent direction, in the hybrid that relaxed it and its own magnetic order. Each cell's atoms are relaxed on a coarse k-mesh, and r²SCAN's change of stress on a fine one corrects for that, except in a magnetic or correlated insulator, or where a strain nearly closes r²SCAN's gap. The moduli are Hill's means at 0 K. The DFT code relaxes the crystal and each strained cell's atoms, and gives the stresses. Our own scripts combine them and fit the constants."}, "caution": "Some of these results are doubtful; see the notes after them.", "structure": {"cell": {"a": 4.123}, "sites": [["La", "1a", 0, 0, 0], ["B", "6f", 0.2004, 0.5, 0.5]], "relaxed_in": "HSEsol", "starting_structure": "a measured one from the Crystallography Open Database"}, "values": {"bulk_modulus_in_GPa": 187, "shear_modulus_in_GPa": 139, "Young's_modulus_in_GPa": 334}, "notes_on_the_results": {"notes": ["The DFT code strained the relaxed crystal in HSEsol. Its stresses are corrected for a coarse k-mesh by runs of r²SCAN. r²SCAN has next to no gap there, so that correction is rough.", "Elastic constants in GPa (atoms relaxed under strains of about 2%): C₁₁ = 509, C₁₂ = 26.6, C₄₄ = 94.1.", "A polycrystal, by Hill's mean: bulk modulus 187 GPa, shear modulus 139 GPa, Young's modulus 334 GPa, Poisson's ratio 0.20.", "With 500 k-points on the coarse mesh in place of 256, the bulk and shear moduli are 187 and 140 GPa, and single strains' stiffnesses move by up to 2%.", "Held at the hybrid's lattice and not its own, and with its atoms relaxed, r²SCAN gives a bulk modulus of 195 GPa and a shear modulus of 147 GPa."], "on_the_method": {"caveats": ["With 500 k-points on the coarse mesh in place of 256, the bulk and shear moduli are 187 and 140 GPa, and single strains' stiffnesses move by up to 2%."]}}, "run_times": {"this_calculation": ["r²SCAN relaxation in a fixed cell for the elastic constants, 3 runs (7 atoms, 17×17×17 k-mesh): from 7 s (3 steps) to 32 s (5 steps) on 16 vCPUs, summing to 65 s.", "HSEsol relaxation in a fixed cell for the elastic constants, 2 runs (7 atoms, 256 k-points, 3 steps): 40 to 49 s each on 16 vCPUs.", "r²SCAN single point for the elastic constants, 4 runs (7 atoms): from 4 s (256 k-points) to 10 s (500 k-points) on 4 vCPUs (AMD EPYC), summing to 28 s.", "r²SCAN single point for the elastic constants, 2 runs (7 atoms, 17×17×17 k-mesh): 5 to 9 s each on 16 vCPUs (AMD EPYC).", "HSEsol single point for the elastic constants, 2 runs (7 atoms, 500 k-points): 84 to 89 s each on 16 vCPUs (AMD EPYC).", "Together these used 93 vCPU-minutes."]}}